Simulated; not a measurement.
{"formula": "Ba3Zn4Al2", "space_group": "C2/m", "property": "plasma frequency and Fermi velocity", "method": {"name": "r²SCAN", "program": "The DFT code and BoltzTraP2 26.3.1", "known_error": "In our tests on 28 metals, its plasma frequencies missed the measured ones by 13% in the median and were mostly too high, most of all in the magnets Fe and FeSn, at 1.7 and 2.6 times the measured."}, "notes": ["BoltzTraP2 interpolated the bands from 4974 irreducible k-points. The sums over the Fermi surface are at 300 K, without spin–orbit coupling. The plasma frequency is Drude's, unscreened. All electrons are taken to have one mean free path λ, which isn't calculated. Correlations that make electrons heavier are left out."], "structure": {"cell": {"a": 12.073, "b": 4.442, "c": 9.583, "beta": 100.72}, "sites": [["Ba", "2a", 0, 0, 0], ["Ba", "4i", 0.3896, 0, 0.6122], ["Zn", "4i", 0.1171, 0, 0.6771], ["Zn", "4i", 0.2673, 0, 0.9278], ["Al", "4i", 0.3085, 0, 0.2098]], "relaxed_in": "r²SCAN", "starting_structure": "a calculated one from the Alexandria database"}, "values": {"plasma_frequency_eV": 3.04, "rms_fermi_velocity_1e5_m_per_s": 4.15, "resistivity_times_mean_free_path_1e-16_ohm_m2": 23.5, "lowest_plasma_frequency_eV": 1.93, "highest_plasma_frequency_eV": 3.92, "resistivity_times_mean_free_path_along_best_axis_1e-16_ohm_m2": 14.8, "resistivity_times_mean_free_path_along_worst_axis_1e-16_ohm_m2": 50.1}, "ground_state": {"method": "r²SCAN", "program": "dft", "energy_above_hull_meV_per_atom": 12, "magnetic_order": "none"}, "notes_on_the_results": {"notes": ["The plasma frequency is 3.92 eV along b, 2.95 at 23° from [101] and 1.93 at 10° from [10−1], with a root mean square of 3.04. On their own k-mesh, these sums have 0.58 states per eV and atom at the Fermi level.", "The resistivity times λ is 14.8 × 10⁻¹⁶ Ω m² along b, 24.9 at 23° from [101] and 50.1 at 10° from [10−1], with a harmonic mean of 23.5."]}, "run_times": {"this_property": ["r²SCAN single point with band energies, 10 runs (9 atoms, 200 k-points): from 11 s (bands at 112 k-points) to 52 s (bands at 2,487 k-points) on 16 vCPUs (AMD EPYC), summing to 4.0 min.", "BoltzTraP2, band interpolation and Boltzmann transport, 4 runs (9 atoms): from 3 s (6 bands, 112 irreducible k-points) to 9 s (7 bands, 1,675 irreducible k-points) on 4 vCPUs (AMD EPYC), summing to 19 s.", "BoltzTraP2, band interpolation and Boltzmann transport (9 atoms, 7 bands, 4,974 irreducible k-points): 68 s on 32 vCPUs (AMD EPYC).", "Together these used 1.7 vCPU-hours."]}}